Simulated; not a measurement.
{"molecule": "SnH2(iPr)", "what": "The cross section and rate for the ionisation of dihydrido(isopropyl)tin by electrons, with its polarisability, in the gas", "formula": "C3H9Sn", "ligands": {"iPr": "isopropyl"}, "about": "Each species is calculated as one molecule in vacuum, in its lowest form found. Molecules are chosen to fill series, and some have never been made.", "series": ["The ions of MH2(iPr), in the gas", "The ions of Sn(iPr)X2, in the gas", "The ions of SnH2X, in the gas", "The ions of SnHₙ(iPr), in the gas"], "method": {"structure": "The lowest form found of the neutral, a doublet, from starts that the learned potential OrbMol-v2 proposed. It was relaxed in ωB97X-D3(BJ), in PySCF.", "cross_section": "The binary-encounter-Bethe (BEB) model of Kim and Rudd (Phys. Rev. A 50, 3954), a formula with no fitted constant, on the binding and kinetic energies of Hartree–Fock orbitals from PySCF 2.15.1. Those are in def2-TZVP. The level with the largest share (94%) of the orbital that ωB97X-D3(BJ)'s ion lacks is moved to ωB97M-V's vertical ionisation energy, as is any that lies above that, and the others keep Hartree–Fock's energies, which are often too deep. The rates depend strongly on those levels, so they're rougher than the peak. It's the total over all the ions that a collision gives, but leaves out excitation followed by autoionisation. Orbitals of like energies are listed together. Atoms beyond Ne have that basis uncontracted, and SBKJC core potentials, after Huo and Kim (Chem. Phys. Lett. 319, 576). Ionisation from those cores is left out.", "on_G₀W₀'s_levels": "The same sum, on ωB97X-D3(BJ)'s orbitals in that basis, with their binding energies from PySCF's G₀W₀ (density-fitted, by analytic continuation), and with no level moved. Each estimates a band of the photoelectron spectrum, without spin–orbit coupling, though beyond about 20 eV a real band often breaks up into satellites. Levels that DFT puts deeper than 40 eV only keep DFT's energies, and are marked so. A level's make-up is Löwdin's, in the free atoms' orbitals. Each spin has levels of its own, which only roughly stand for the ion's multiplets.", "dipole_and_polarisability": "ωB97M-V without its VV10 term, in PySCF, with all electrons in x2c-TZVPPall and diffuse functions. The polarisability is the electronic part alone, from the dipole in small static fields."}, "checks_against_measurements": ["On 13 measured peak cross sections of main-group molecules (etchants, CO2 and halides of Si, Ga, Ge and Sn), BEB on Hartree–Fock's levels is off by a mean of 1.54 Å² (20.6%), and it misses the limits that were set beforehand (20% in values, 50% in their differences, and 85% of those with the right sign). Its mean signed error is -9.8%, and its largest is 3.71 Å². Its differences between related molecules are 38% off, and 10 of the 11 that are clearly not zero have the right sign. On those 13, BEB on G₀W₀'s levels is off by 22.7%, and misses the limits too. On 7 more (alcohols, oxides of nitrogen and C2H2), which are too few to judge, the two are off by 12.5% and 20.6%, or 16.1% and 19.5% with a rough value for SiMe4.", "The rates, and the cross sections away from the peak, aren't checked.", "On 240 measured photoelectron bands up to 20 eV, of 50 small closed-shell molecules with no metal (matched in order), G₀W₀ is off by a mean of 0.24 eV (1.6%) and at most 1.0 eV, which passes the limit of 3% that was set beforehand. On 58 measured first bands of closed shells, many with heavy atoms, G₀W₀ is off by a mean of 0.15 eV (1.3%) and at most 0.5 eV, which passes the limit of 3% that was set beforehand. Radicals' aren't checked.", "On 16 measured polarisabilities (of hydrides, halides, three metallocenes and OsO4), ωB97M-V is off by a mean of 0.31 Å³ (3.6%), which passes the limit of 6% that was set beforehand, as do its trends. It had no case like this one, so this counts as unchecked."], "vertical_ionisation_energy_eV": {"ωB97M-V": 7.64, "PBE0-D3(BJ)": 7.62, "r²SCAN-D4": 7.68, "B2GP-PLYP-D3(BJ)": 7.61, "CCSD(T)": 7.65}, "Hartree–Fock_orbitals_[binding_eV,kinetic_eV,electrons]": [[8.2, 13.6, 1, "moved to the ionisation energy"], [10.0, 23.6, 1], [10.5, 22.5, 1], [11.6, 12.8, 1], [11.9, 13.0, 1], [13.2, 29.7, 2], [13.2, 33.3, 2], [14.6, 26.7, 2], [15.2, 23.1, 2], [15.2, 27.6, 1], [15.6, 20.9, 1], [16.6, 24.6, 2], [17.3, 16.4, 1], [18.0, 13.6, 1], [21.5, 32.0, 2], [25.3, 34.8, 2], [28.7, 34.1, 2], [305.5, 435.9, 6]], "BEB_cross_section_Å²": {"8 eV": 0.0707, "10 eV": 0.478, "12 eV": 1.13, "15 eV": 2.62, "20 eV": 5.71, "30 eV": 9.9, "50 eV": 12.9, "70 eV": 13.2, "100 eV": 12.5, "200 eV": 9.46, "500 eV": 5.37, "1000 eV": 3.21}, "its_peak": {"eV": 65, "Å²": 13.2}, "BEB_rate_coefficient_for_Maxwellian_electrons_m³_per_s": {"kT = 2 eV": {"value": 6.6e-16, "with_the_methods'_highest_and_lowest_ionisation_energies": [6.5e-16, 6.8e-16]}, "kT = 3 eV": {"value": 4.1e-15, "with_the_methods'_highest_and_lowest_ionisation_energies": [4e-15, 4.1e-15]}, "kT = 5 eV": {"value": 2.2e-14, "with_the_methods'_highest_and_lowest_ionisation_energies": [2.2e-14, 2.2e-14]}, "kT = 10 eV": {"value": 1e-13, "with_the_methods'_highest_and_lowest_ionisation_energies": [1e-13, 1e-13]}}, "on_G₀W₀'s_levels": {"G₀W₀_levels_[binding_eV,kinetic_eV,electrons,make-up]": [[7.9, 14.0, 1, "68% Sn 5p"], [9.7, 24.1, 1, "47% C 2p, 27% H 1s"], [10.1, 23.4, 1, "43% C 2p, 30% H 1s"], [11.1, 13.3, 1, "62% H 1s, 33% Sn 5p"], [11.4, 13.7, 1, "63% H 1s, 32% Sn 5p"], [12.4, 30.0, 2, "57% C 2p, 40% H 1s"], [12.4, 33.9, 2, "73% C 2p, 24% H 1s"], [13.8, 27.2, 2, "59% C 2p, 38% H 1s"], [14.2, 28.0, 2, "68% C 2p, 27% H 1s"], [14.6, 21.5, 2, "44% C 2p, 37% H 1s"], [15.5, 25.3, 2, "66% C 2p, 27% H 1s"], [16.1, 14.8, 1, "39% C 2p, 29% Sn 5s"], [16.5, 14.0, 1, "37% Sn 5s, 31% C 2p"], [19.2, 32.0, 2, "32% C 2s, 31% H 1s"], [22.4, 35.8, 2, "49% C 2s, 34% H 1s"], [24.8, 34.8, 2, "63% C 2s, 23% H 1s"], [279.6, 435.5, 6, "99% C 1s", "DFT's"]], "BEB_cross_section_Å²": {"8 eV": 0.0171, "10 eV": 0.414, "12 eV": 1.17, "15 eV": 2.99, "20 eV": 6.51, "30 eV": 11.1, "50 eV": 14.1, "70 eV": 14.4, "100 eV": 13.5, "200 eV": 10.2, "500 eV": 5.76, "1000 eV": 3.44}, "its_peak": {"eV": 63, "Å²": 14.4}, "BEB_rate_coefficient_for_Maxwellian_electrons_m³_per_s": {"kT = 2 eV": 6.7e-16, "kT = 3 eV": 4.4e-15, "kT = 5 eV": 2.5e-14, "kT = 10 eV": 1.1e-13}, "agreement": "Its first level, at 7.90 eV, is 3% above ωB97M-V's vertical ionisation energy without its spin–orbit shift. Its peak is 9% above that on Hartree–Fock's levels, and its rate at kT = 3 eV is 7% above theirs."}, "in_ωB97M-V": {"dipole_moment_D": 1.1, "mean_polarisability_Å³": 12.8}, "atoms_in_ωB97X-D3(BJ)_Å": "Sn 0.000 0.000 0.000; H 1.691 -0.259 -0.222; H -0.742 -0.067 -1.555; C 0.191 3.008 -0.216; C -0.252 1.981 0.831; C 0.520 2.125 2.143; H 0.063 4.037 0.167; H 1.258 2.887 -0.472; H -0.388 2.926 -1.150; H -1.330 2.104 1.025; H 1.599 1.949 1.994; H 0.409 3.143 2.556; H 0.170 1.414 2.908", "run_times": ["ωB97X-D3(BJ) relaxations of a neutral species, with its vibrations, and its single points in four functionals and with spin–orbit coupling, and its ions at that structure, its Hartree–Fock orbitals and its dipole in small fields, in PySCF (13 atoms): 590 s on 4 vCPUs (AMD EPYC).", "ωB97X-D3(BJ) single points of a neutral and its cation, with the neutral's Hartree–Fock orbitals and G0W0 levels, in PySCF (13 atoms): 83 s on 4 vCPUs (Intel Xeon)."]}